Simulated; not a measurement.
{"formula": "AgCdInSe3", "space_group": "Cm", "property": "surface energy and band edges", "of": {"face": "(1 1 0)", "terminations": ["Ag, with Se at 0.67 Å and Cd at 1.35 Å beneath it as cut", "Se, with In at 0.68 Å, Se at 1.34 Å and Cd at 2.01 Å beneath it as cut"]}, "method": {"name": "r²SCAN+rVV10 on a slab", "program": "dft"}, "notes": ["The cut breaks 4.8 Ag–Se (2.61 to 2.65 Å), 2.4 Cd–Se (2.64 Å) and 2.4 In–Se (2.65 Å) bonds per nm², for the two new faces together.", "The slab's two sides differ, so its energy and stress are their means, and any pair of numbers is in the order of the terminations.", "The slab is bare and stoichiometric. A learned potential (PET-OMat) chose its cut.", "The remaining notes are on the crystal's structure and ground state.", "r²SCAN+rVV10 puts Cu's and Ag's filled d levels too high, so such a compound's gap is typically 0.6 to 1.1 eV too narrow, and can close."], "caution": "Some of these results are doubtful; see the notes after them.", "values": {"mean_surface_energy_J_per_m2": null, "ionisation_energy_eV": null, "electron_affinity_eV": null}, "structure": {"cell": {"a": 14.222, "b": 4.262, "c": 6.125, "beta": 115.62}, "sites": [["Ag", "2a", 0, 0, 0], ["Cd", "2a", 0.3344, 0, 0.3319], ["In", "2a", 0.6626, 0, 0.6458], ["Se", "2a", 0.1652, 0, 0.9042], ["Se", "2a", 0.4988, 0, 0.2459], ["Se", "2a", 0.831, 0, 0.5826]], "relaxed_in": "r²SCAN+rVV10", "starting_structure": "a calculated one, made by putting other elements into a structure from the Materials Project or the Crystallography Open Database and relaxing it with the learned potential PET-OMat", "slab": {"atoms": 36, "thickness_A": 24.3, "surface_cell": {"a": 6.13, "b": 7.41, "gamma": 65.7}}}, "ground_state": {"method": "r²SCAN+rVV10", "program": "dft", "energy_above_hull_meV_per_atom": 14, "magnetic_order": "none"}, "notes_on_the_results": {"notes": ["As cut, the slab seems to have an electric field inside, from a polar cut or from charge that passes between its sides, and it wasn't relaxed. Another termination of this face needn't have one. Such a field tilts a slab's levels, and makes its energy depend on its thickness. So its figures are unreliable, and none is given as a value."], "on_the_method": {"known_error": "None applies, since it gives no value."}}, "run_times": {"this_property": ["The learned potential PET-OMat, first guess at the structure, which DFT may not use (6 atoms): 8 s on 4 vCPUs (AMD EPYC).", "The learned potential PET-OMat, screening and relaxations of candidate slabs, 5 runs (at most 128 atoms): from 29 s (1 face) to 3.1 min (15 faces) on 16 vCPUs, summing to 6.4 min.", "r²SCAN+rVV10 relaxation in a fixed cell, 2 runs (8 k-points, cell with vacuum, 5 steps): 32 s (30 atoms) and 82 s (48 atoms) on 16 vCPUs (AMD EPYC).", "r²SCAN+rVV10 single point, 27 runs: from 16 s (18 atoms, 35 k-points, cell with vacuum) to 4.8 min (72 atoms, 36 k-points, cell with vacuum) on 16 vCPUs, summing to 42 min.", "r²SCAN+rVV10 single point, 5 runs (6 atoms): from 22 s (196 k-points) to 38 s (210 k-points) on 4 vCPUs, summing to 2.5 min.", "r²SCAN+rVV10 single point with band energies (48 atoms, 15 k-points, bands at 17 k-points, cell with vacuum): 2.5 min on 16 vCPUs (AMD EPYC).", "r²SCAN+rVV10 single point with band energies (6 atoms, 135 k-points, bands at 1 k-point): 18 s on 4 vCPUs (AMD EPYC).", "HSE06 single point with band energies, 2 runs (6 atoms, 135 k-points): 25 s (bands at 1 k-point) and 30 s (bands at 5 k-points) on 16 vCPUs (AMD EPYC).", "HSE06 single point, 2 runs: 67 s (6 atoms, 135 k-points) and 16 min (30 atoms, 6 k-points, cell with vacuum) on 16 vCPUs (AMD EPYC).", "Together these used 19 vCPU-hours.", "These runs were for 8 cuts of its faces together."]}}